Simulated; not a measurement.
{"formula": "Li4(OH)3Cl", "space_group": "P2_1/m", "property": "spin–orbit splittings at the band edges", "method": {"name": "r²SCAN with spin–orbit coupling", "program": "dft", "known_error": "In our tests on 11 semiconductors with no atom heavier than tellurium, r²SCAN's split-off energies were typically 5% under the measured ones (in Carrier and Wei, arXiv:cond-mat/0403409), while its gaps are usually too narrow, and its spin splittings have had only one test against measurement (Sakano et al., arXiv:1205.3005)."}, "notes": ["The bands, and so the gap, were made self-consistent with spin–orbit coupling, with no atom moved.", "The crystal has an inversion, which with time reversal keeps every level twofold, so no band's spins are split.", "The remaining notes are on the crystal's structure and ground state.", "The gap in r²SCAN is typically 20 to 30% too narrow, by our tests."], "structure": {"cell": {"a": 5.345, "b": 7.337, "c": 6.174, "beta": 93.32}, "sites": [["Li", "2e", 0.0692, 0.25, 0.4191], ["Li", "2e", 0.3935, 0.25, 0.1693], ["Li", "4f", 0.3516, 0.516, 0.6439], ["O", "2e", 0.7511, 0.25, 0.2479], ["O", "4f", 0.2863, 0.0497, 0.3446], ["H", "2e", 0.8367, 0.25, 0.1146], ["H", "4f", 0.1872, 0.5384, 0.2623], ["Cl", "2e", 0.1732, 0.25, 0.8212]], "relaxed_in": "r²SCAN", "starting_structure": "a calculated one from the Materials Project"}, "values": {"r²SCAN_gap_without_the_coupling_eV": 5.38, "r²SCAN_gap_with_the_coupling_eV": 5.38, "valence_top_at": "Γ", "conduction_bottom_at": "Γ", "valence_spin_splitting_meV": 0, "valence_spin_splitting_coefficient_α_eV_Å": 0, "conduction_spin_splitting_meV": 0, "conduction_spin_splitting_coefficient_α_eV_Å": 0}, "ground_state": {"method": "r²SCAN", "program": "dft", "energy_above_hull_meV_per_atom": 0, "magnetic_order": "none"}, "notes_on_the_results": {"notes": ["Without the coupling, neither edge is a threefold level that lies clear of the other bands, so no split-off energy is given."]}, "run_times": {"this_property": ["r²SCAN+SOC single point with band energies (22 atoms, 45 k-points, with a search for the band edges): 72 s on 16 vCPUs (AMD EPYC)."]}}